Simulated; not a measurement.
{"formula": "ScIrAl", "space_group": "P-62m", "property": "orbital make-up of the electronic states", "method": {"name": "r²SCAN, with Löwdin's projections of the states", "program": "our DFT code", "known_error": "In our tests on 61 crystals, our DFT code and VASP agreed within 0.05 eV on a centre and 1 point on a share nine times in ten, but another choice of orbitals often changes a share by 10 to 60% of itself, and typically moves a centre by 0.1 eV, or by 0.3 for an early metal's d and 0.7 for a metal's p."}, "notes": ["Our DFT code projects the states on free atoms' orbitals, made orthogonal by Löwdin's method, and our own script averages over energy, so counts and shares are approximate.", "A shell's centre is the mean energy of the middle 80% of its filled states, over all its element's atoms, and its marks are the means around their 10% and 90% points. Its count includes its share of the bonds, so a formally empty shell has one too.", "Energies are from the Fermi level, and states are counted down to −12 eV, or −17 for Sc 3d and Al 3p. A shell may have gaps between its marks, so its centre is a mean and needn't be a level. Weight in a distant band can pull a mark far out, and the centre too.", "Densities of states are of both spins, and are converged to about 5%, except beside narrow peaks and in dips. Those at the Fermi level are averaged over about 0.1 eV, so beside a steep edge they take in its tail.", "The rest of the states lies in shells that aren't named, such as most elements' outer s, or in no orbital, as between the atoms. Most metals' empty p shells aren't projected on, so their neighbours' counts and shares take in part of that weight.", "The d shell of Sc is wide enough to take in part of the neighbours' states, so its weight in the filled states and at the Fermi level can be too high.", "These states are calculated without spin–orbit coupling, which would split Ir 5d."], "values": {"filled_shells": {"Sc 3d": {"electrons_per_atom": 1.8, "centre_eV": -2.59, "lower_mark_eV": -5.1, "upper_mark_eV": -0.3}, "Ir 5d": {"electrons_per_atom": 8.2, "centre_eV": -2.98, "lower_mark_eV": -4.5, "upper_mark_eV": -1.7}, "Al 3p": {"electrons_per_atom": 2.2, "centre_eV": -3.52, "lower_mark_eV": -6.6, "upper_mark_eV": -0.5}}, "states_at_the_fermi_level_per_eV_per_atom": 0.63, "mean_states_per_eV_per_atom_in_ranges_from_the_fermi_level": {"−1.5 to 0 eV": 0.44, "−0.3 to 0 eV": 0.61, "0 to 0.3 eV": 0.66, "0 to 1.5 eV": 0.61}, "shares_at_the_fermi_level_percent": {"Sc 3d": 41, "Al 3p": 26, "Ir 5d": 18, "the rest": 15}, "states_at_the_fermi_level_per_eV_per_atom_of_its_element": {"Sc 3d": 0.79, "Ir 5d": 0.35, "Al 3p": 0.49}}, "structure": {"cell": {"a": 6.81, "c": 3.825}, "sites": [["Sc", "3f", 0.4098, 0, 0], ["Ir", "1a", 0, 0, 0], ["Ir", "2d", "1/3", "2/3", 0.5], ["Al", "3g", 0.7511, 0, 0.5]], "relaxed_in": "r²SCAN", "starting_structure": "a calculated one from the Open Quantum Materials Database"}, "ground_state": {"method": "r²SCAN", "program": "our DFT code", "energy_above_hull_meV_per_atom": 58, "magnetic_order": "none"}, "notes_on_the_results": {"notes": ["Within 1.5 eV of the Fermi level the density of states, per eV and atom and averaged over about 0.1 eV, is highest (0.80) at +0.65 eV. It stays above half of that from −0.62 to +1.18 eV. Within 1.5 eV of the Fermi level it is lowest (0.21) at −0.95 eV.", "The remaining notes are on the crystal's structure and ground state.", "Another structure of this formula, one from OQMD in space group Pnma, lies 37 meV per atom below the crystal."]}, "run_times": {"this_property": ["Our DFT code, r²SCAN single point with density of states (9 atoms, 324 k-points, 2,057-point k-mesh for the density of states): 67 s on 4 vCPUs (Intel Xeon)."]}}